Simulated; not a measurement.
{"formula": "La8SiTe4S3", "space_group": "R-3m", "property": "electric field gradients and quadrupole couplings", "method": {"name": "r²SCAN+rVV10", "program": "dft", "known_error": "In our tests on 74 crystals, 83 quadrupole couplings of various elements lay typically 10% from the measured ones, and within 25% four times in five, though small ones can be far off."}, "notes": ["The gradients are for atoms at rest. Vzz is the tensor's principal value of largest size. A coupling is the size of eQVzz/h, for the isotope's tabulated quadrupole moment Q (Stone, IAEA, INDC(NDS)-0833, 2021). A site's number counts its element's sites in the structure's order.", "Spin–orbit coupling is left out, which can move the gradients at and beside Te. In our tests it moved some heavy elements' by next to nothing, and Bi's in Bi₂Se₃ by over half."], "caution": "Some of these results are doubtful; see the notes after them.", "structure": {"cell": {"a": 8.665, "c": 22.175}, "sites": [["La", "6c", 0, 0, 0.2622], ["La", "18h", 0.1666, 0.8334, 0.5946], ["Si", "3a", 0, 0, 0], ["Te", "3b", 0, 0, 0.5], ["Te", "9d", 0.5, 0, 0.5], ["S", "9e", 0.5, 0, 0]], "relaxed_in": "r²SCAN+rVV10", "starting_structure": "a calculated one from the Alexandria database"}, "values": {"sites": {"La1": {"Vzz_1e21_V_per_m2": 0.11, "asymmetry": 0.0, "Vzz_axis": "along c", "isotope": "139La", "quadrupole_coupling_size_MHz": 0.566, "highest_NQR_line_MHz": 0.121}, "La2": {"Vzz_1e21_V_per_m2": -5.63, "asymmetry": 0.01, "Vzz_axis": "along its bonds to Si and Te", "isotope": "139La", "quadrupole_coupling_size_MHz": 28.1, "highest_NQR_line_MHz": 6.01}, "Si": {"Vzz_1e21_V_per_m2": 0.23, "asymmetry": 0.0}, "Te1": {"Vzz_1e21_V_per_m2": 3.15, "asymmetry": 0.0}, "Te2": {"Vzz_1e21_V_per_m2": 3.69, "asymmetry": 0.54}, "S": {"Vzz_1e21_V_per_m2": -0.56, "asymmetry": 0.99, "isotope": "33S", "quadrupole_coupling_size_MHz": 0.934, "highest_NQR_line_MHz": 0.538}}}, "ground_state": {"method": "r²SCAN+rVV10", "program": "dft", "energy_above_hull_meV_per_atom": 13, "magnetic_order": "none"}, "notes_on_the_results": {"notes": ["At La1, a coarser mesh of k-points changes the gradient by 16%.", "At Si, Te1, Te2 and S, a coarser mesh of k-points may change the gradient by up to a quarter, or by 0.04 × 10²¹ V/m² where it is small.", "Where the asymmetry is near 1, Vzz's sign and axis say little."]}, "run_times": {"this_property": ["r²SCAN+rVV10 single point with electric field gradients, 2 runs (16 atoms): 16 s (6×6×6 k-mesh) and 20 s (432 k-points) on 16 vCPUs (AMD EPYC)."]}}